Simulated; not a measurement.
{"formula": "CaIn2Ga", "space_group": "I4/mmm", "property": "orbital make-up of the electronic states", "method": {"name": "r²SCAN, with Löwdin's projections of the states", "program": "our DFT code", "known_error": "In our tests on 61 crystals, our DFT code and VASP agreed within 0.05 eV on a centre and 1 point on a share nine times in ten, but another choice of orbitals often changes a share by 10 to 60% of itself, and typically moves a centre by 0.1 eV, or by 0.3 for an early metal's d and 0.7 for a metal's p."}, "notes": ["Our DFT code projects the states on free atoms' orbitals, made orthogonal by Löwdin's method, and our own script averages over energy, so counts and shares are approximate.", "A shell's centre is the mean energy of the middle 80% of its filled states, over all its element's atoms, and its marks are the means around their 10% and 90% points. Its count includes its share of the bonds, so a formally empty shell has one too.", "Energies are from the Fermi level, and states are counted down to −17 eV. A shell may have gaps between its marks, so its centre is a mean and needn't be a level. Weight in a distant band can pull a mark far out, and the centre too.", "Densities of states are of both spins, and are converged to about 5%, except beside narrow peaks and in dips. Those at the Fermi level are averaged over about 0.1 eV, so beside a steep edge they take in its tail.", "The rest of the states lies in shells that aren't named, such as most elements' outer s, or in no orbital, as between the atoms. Most metals' empty p shells aren't projected on, so their neighbours' counts and shares take in part of that weight.", "The empty d shell of Ca is projected on for the shares, and not for the counts.", "The d shell of Ca is wide enough to take in part of the neighbours' states, so its weight at the Fermi level can be too high.", "These states are calculated without spin–orbit coupling, which would split In 5p."], "structure": {"cell": {"a": 4.75, "c": 17.118}, "sites": [["Ca", "4e", 0, 0, 0.1325], ["In", "4c", 0, 0.5, 0], ["In", "4e", 0, 0, 0.355], ["Ga", "4d", 0, 0.5, 0.25]], "relaxed_in": "r²SCAN", "starting_structure": "a calculated one from the Alexandria database"}, "values": {"filled_shells": {"In 5s": {"electrons_per_atom": 1.3, "centre_eV": -5.09, "lower_mark_eV": -8.1, "upper_mark_eV": -1.4}, "In 5p": {"electrons_per_atom": 2.1, "centre_eV": -2.92, "lower_mark_eV": -7.1, "upper_mark_eV": -0.6}, "Ga 4s": {"electrons_per_atom": 1.4, "centre_eV": -5.84, "lower_mark_eV": -8.9, "upper_mark_eV": -1.6}, "Ga 4p": {"electrons_per_atom": 2.2, "centre_eV": -2.93, "lower_mark_eV": -7.3, "upper_mark_eV": -0.6}}, "states_at_the_fermi_level_per_eV_per_atom": 0.47, "mean_states_per_eV_per_atom_in_ranges_from_the_fermi_level": {"−1.5 to 0 eV": 0.43, "−0.3 to 0 eV": 0.43, "0 to 0.3 eV": 0.38, "0 to 1.5 eV": 0.48}, "shares_at_the_fermi_level_percent": {"In 5p": 40, "Ca 3d": 19, "Ga 4p": 18, "In 5s": 11, "Ga 4s": 7, "the rest": 4}, "states_at_the_fermi_level_per_eV_per_atom_of_its_element": {"Ca 3d": 0.35, "In 5s": 0.11, "In 5p": 0.37, "Ga 4s": 0.14, "Ga 4p": 0.34}}, "ground_state": {"method": "r²SCAN", "program": "our DFT code", "energy_above_hull_meV_per_atom": 117, "magnetic_order": "none"}, "notes_on_the_results": {"notes": ["Within 1.5 eV of the Fermi level the density of states, per eV and atom and averaged over about 0.1 eV, is highest (0.58) at +1.15 eV. Within 1.5 eV of the Fermi level it is lowest (0.32) at −0.35 eV."]}, "run_times": {"this_property": ["Our DFT code, r²SCAN single point with density of states, 2 runs (8 atoms, 8×8×8 k-mesh, 14×14×14 k-mesh for the density of states): 15 to 23 s each on 16 vCPUs.", "Of these, the runs added for the analysis of the shells (methods run: r²SCAN) used 6.1 vCPU-minutes.", "Of these, the runs added for the analysis of the Fermi level (methods run: r²SCAN) used 4.0 vCPU-minutes.", "A calculation may also rest on runs that weren't added for it."]}}